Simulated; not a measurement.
{"material": "P6₃/mmc Ti(10-11) on P6₃/mmc RhTe(10-10)", "family": "joints between two conductors", "design": {"substrate": "RhTe", "film": "Ti", "fit": 1}, "method": "One abrupt interface between two stoichiometric slabs in vacuum, at 0 K, with the film strained to the substrate. Indices are on the axes of each space group's standard setting. Each crystal was relaxed beforehand in r²SCAN+rVV10 in VASP. The learned potential PET-MAD ranked its faces and endings, and with D3 chose the arrangement, and but for magnetic metals and some other magnets set the film's thinning and inner displacements and each slab's far face, which DFT holds as they are. r²SCAN+rVV10 in our DFT code (PAW, 480 eV, dipole correction) relaxed up to 6 Å on each side of the interface, and the same atoms of each slab alone, for up to three pairs of endings. The values are those of the pair with the highest work of separation less the cost of its two cuts, which is the potential's less what the bare slabs gain in DFT.", "check_against_measurements": {"summary": "The works were compared with published values for 30 pairs. The 6 pairs of solid elements, whose values rest on estimated surface energies, were 0.27 J/m² off (root mean square), but the 24 of a metal on a carbide, nitride or boride, mostly measured as liquid drops and then raised by 28% (the median by which the solid metals' calculated surface energies exceed their liquids' measured surface tensions), were 1.3 J/m² too high on average, and their differences hardly beat predicting none (1.15 against 1.26 J/m²). The work functions of 41 faces, nearly all of elements, were 0.31 eV off, and 0.11 eV too low on average. Works between other compounds, and the distance, are unchecked. About a fifth of the library was added after this comparison: most of its magnets, ordered alloys and semimetals, every crystal of over 24 atoms, and those with Pr, Nd or a noble gas.", "properties": {"work of separation": {"bar": "missed, with an error in a change of 1.18 J/m², against a bar of 0.45 and 1.44 for predicting no change", "least_change_taken_as_resolved": "1.45 J/m²"}, "contact potential": {"bar": "missed, with an error in a change of 0.41 eV, against a bar of 0.30 and 0.82 for predicting no change", "least_change_taken_as_resolved": "0.45 eV"}}}, "warnings": ["Nothing tests how far the two crystals would react in time, or whether this interface could be grown. Other faces, endings or oxygen contents can give very different values."], "caution": "Some of these results are doubtful; see the notes after them.", "substrate": {"formula": "RhTe", "space_group": "P6_3/mmc", "lattice_lengths_A": [4.006, 4.006, 5.693], "face": "(10-10)", "cells_in_the_ending": 1, "outer_planes_before_relaxing": "Te, Rh₂ at 1.2 Å, Te at 2.3 Å", "on_the_relaxed_bare_face": "each element's outermost atom lies at a depth of 0.0 Å for Te and 1.2 Å for Rh", "bare_work_function_eV": 4.79}, "film": {"formula": "Ti", "space_group": "P6_3/mmc", "lattice_lengths_A": [2.93, 2.93, 4.638], "face": "(10-11)", "cells_in_the_ending": 1, "outer_planes_before_relaxing": "Ti, Ti at 0.4 Å, Ti at 2.2 Å, Ti at 2.6 Å", "note": "The lattice lengths are the unstrained crystal's, and the bare levels the strained film's.", "bare_work_function_eV": 4.14}, "fit": "6 cells of Ti(10-11) on 4 of RhTe(10-10), with [1-10-1] along [1-21-3], in 91.2 Å² and 136 atoms; the film is strained by +1.5% and −3.3% in the plane and +1.1% along its normal", "values": {"work_of_separation_J_per_m2": 3.47, "shortest_distance_across_A": 2.43, "contact_potential_eV": -0.65}, "standard_errors": {}, "definitions": {"work_of_separation_J_per_m2": "The energy to part the interface into two relaxed slabs, with the film still strained.", "shortest_distance_across_A": "The shortest distance between an atom of the substrate and one of the film.", "contact_potential_eV": "The film's work function less the substrate's, on the bare faces that join."}, "search": ["the learned potential PET-MAD, with D3's dispersion, relaxed 32 placings, and has a work of separation of 3.72 J/m² for this one", "RhTe ends, before relaxing and in one cell of its face, in Te, Rh₂ at 1.2 Å, Te at 2.3 Å", "Ti ends, before relaxing and in one cell of its face, in Ti, Ti at 0.4 Å, Ti at 2.2 Å, Ti at 2.6 Å"], "other_endings": [], "bonding": "shortest distance across 2.43 Å (Ti–Rh, the film's atom first); contacts within 1.17 times their covalent radii and 0.7 Å of both atoms' shortest: Ti–Rh 26.3 per nm² at 2.43–3.26 Å, Ti–Te 20.8 per nm² at 2.65–3.11 Å", "structure": {"cell_A": [[4.006, 5.693, 0.0], [-12.017, 5.693, 0.0], [0.0, 0.0, 40.32]], "symbols": "Te Rh Rh Te Te Rh Rh Te Te Rh Rh Te Te Rh Rh Te Te Rh Rh Te Te Rh Rh Te Te Rh Rh Te Te Rh Rh Te Te Rh Rh Te Te Rh Rh Te Te Rh Rh Te Te Rh Rh Te Te Rh Rh Te Te Rh Rh Te Te Rh Rh Te Te Rh Rh Te Ti Ti Ti Ti Ti Ti Ti Ti Ti Ti Ti Ti Ti Ti Ti Ti Ti Ti Ti Ti Ti Ti Ti Ti Ti Ti Ti Ti Ti Ti Ti Ti Ti Ti Ti Ti Ti Ti Ti Ti Ti Ti Ti Ti Ti Ti Ti Ti Ti Ti Ti Ti Ti Ti Ti Ti Ti Ti Ti Ti Ti Ti Ti Ti Ti Ti Ti Ti Ti Ti Ti Ti", "substrate_atoms": 64, "positions_from_the_learned_potential_A": [[-8.01, 7.11, 7.39], [-6.01, 5.74, 8.63], [-6.01, 8.49, 8.62], [-8.01, 4.27, 9.58], [-6.01, 7.12, 10.85], [-4.01, 5.69, 11.93], [-4.01, 8.54, 11.94], [-6.01, 9.96, 13.11], [-8.01, 7.12, 14.27], [-6.0, 5.71, 15.39], [-6.0, 8.54, 15.46], [-8.03, 4.32, 16.53], [-6.01, 7.14, 17.76], [-7.97, 5.66, 18.83], [-7.97, 8.45, 18.95], [-6.24, 10.46, 19.69], [-4.01, 7.11, 7.39], [-2.01, 5.74, 8.63], [-2.0, 8.49, 8.62], [-4.01, 4.27, 9.58], [-2.0, 7.12, 10.85], [-0.0, 5.69, 11.93], [-4.01, 2.85, 11.94], [-6.01, 4.27, 13.11], [-4.01, 7.12, 14.27], [-1.96, 5.67, 15.45], [-6.07, 2.89, 15.45], [-4.0, 4.28, 16.54], [-2.09, 7.15, 17.67], [-4.02, 5.97, 19.1], [-5.63, 7.95, 20.5], [-5.93, 4.29, 19.83], [-0.0, 1.42, 7.39], [-10.02, 5.74, 8.63], [-10.01, 8.49, 8.62], [-8.01, 9.96, 9.58], [-10.01, 7.12, 10.85], [-8.01, 5.69, 11.93], [-8.01, 8.54, 11.94], [2.0, 4.27, 13.11], [0.0, 1.42, 14.27], [-10.03, 5.69, 15.43], [-9.98, 8.55, 15.36], [-8.03, 9.93, 16.59], [-9.98, 7.23, 17.62], [3.25, 5.37, 19.77], [-0.11, 2.28, 19.29], [1.98, 3.12, 20.61], [-0.0, 7.11, 7.39], [2.0, 5.74, 8.63], [-2.0, 2.79, 8.62], [-0.0, 4.27, 9.58], [-2.0, 1.42, 10.85], [-8.01, 11.38, 11.93], [0.0, 2.85, 11.94], [-2.0, 4.27, 13.11], [0.0, 7.12, 14.27], [1.98, 5.67, 15.45], [-2.01, 2.81, 15.43], [0.0, 4.18, 16.56], [-2.1, 1.2, 17.84], [0.55, 5.31, 19.82], [-0.76, 7.7, 19.98], [-1.83, 4.39, 19.52], [-0.2, 0.3, 32.93], [1.16, 6.8, 32.55], [-0.13, 4.83, 30.88], [2.57, 5.68, 30.44], [0.69, 6.61, 28.58], [-0.64, 1.74, 28.22], [2.17, 5.52, 26.34], [-0.53, 6.34, 26.04], [-0.78, 1.58, 23.99], [0.74, 5.13, 24.04], [-0.84, 6.12, 21.89], [-2.35, 1.8, 20.64], [-6.21, 3.15, 32.93], [-4.84, 9.65, 32.55], [-6.13, 7.68, 30.88], [-3.44, 8.53, 30.44], [-5.32, 9.46, 28.58], [-6.65, 4.58, 28.22], [-3.83, 8.37, 26.34], [-6.45, 9.21, 25.95], [-7.18, 4.52, 24.13], [-5.04, 8.22, 23.58], [-7.39, 9.18, 21.93], [-8.23, 4.14, 21.5], [-0.86, 3.15, 32.93], [-3.51, 3.96, 32.55], [-0.79, 7.68, 30.88], [-2.1, 2.83, 30.44], [-3.98, 3.76, 28.58], [-1.31, 4.58, 28.22], [-2.5, 2.68, 26.34], [-5.17, 3.46, 25.87], [-1.82, 4.35, 24.16], [-3.47, 2.24, 23.6], [-5.69, 3.21, 22.35], [-3.4, 4.38, 21.64], [-6.87, 5.99, 32.93], [-9.52, 6.8, 32.55], [-6.8, 10.52, 30.88], [-8.11, 5.68, 30.44], [-9.99, 6.61, 28.58], [-7.32, 7.43, 28.22], [-8.51, 5.52, 26.34], [-11.13, 6.35, 26.01], [-7.66, 7.31, 24.1], [-9.79, 5.41, 23.69], [-11.44, 6.51, 21.6], [-8.52, 6.75, 21.35], [-1.53, 5.99, 32.93], [-4.18, 6.8, 32.55], [-5.47, 4.83, 30.88], [-2.77, 5.68, 30.44], [-4.65, 6.61, 28.58], [-1.97, 7.43, 28.22], [-3.17, 5.52, 26.34], [-5.83, 6.37, 25.97], [-2.36, 7.11, 24.06], [-4.4, 5.22, 23.9], [-5.99, 6.06, 21.96], [-3.34, 7.12, 21.14], [-7.54, 8.84, 32.93], [1.83, 3.96, 32.55], [0.54, 1.98, 30.88], [-8.78, 8.53, 30.44], [1.36, 3.76, 28.58], [-7.98, 10.28, 28.22], [-9.17, 8.37, 26.34], [0.16, 3.47, 26.05], [-8.34, 10.23, 24.25], [-10.16, 8.29, 23.43], [-0.48, 3.43, 21.9], [2.04, 5.35, 22.14]], "relaxed_positions_A": [[-8.01, 7.11, 7.39], [-6.01, 5.74, 8.63], [-6.01, 8.49, 8.62], [-8.01, 4.27, 9.58], [-6.01, 7.12, 10.85], [-4.01, 5.69, 11.93], [-4.01, 8.54, 11.94], [-6.01, 9.96, 13.11], [-8.01, 7.12, 14.27], [-6.01, 5.74, 15.42], [-5.97, 8.58, 15.49], [-8.01, 4.38, 16.64], [-5.96, 7.12, 17.76], [-7.76, 5.62, 19.26], [-8.0, 8.39, 18.83], [-6.23, 10.43, 19.68], [-4.01, 7.11, 7.39], [-2.01, 5.74, 8.63], [-2.0, 8.49, 8.62], [-4.01, 4.27, 9.58], [-2.0, 7.12, 10.85], [-0.0, 5.69, 11.93], [-4.01, 2.85, 11.94], [-6.01, 4.27, 13.11], [-4.01, 7.12, 14.27], [-1.95, 5.7, 15.4], [-6.11, 2.92, 15.43], [-3.99, 4.27, 16.52], [-2.01, 7.17, 17.59], [-3.84, 6.06, 19.08], [-5.66, 7.81, 20.5], [-5.66, 4.31, 19.83], [-0.0, 1.42, 7.39], [-10.02, 5.74, 8.63], [-10.01, 8.49, 8.62], [-8.01, 9.96, 9.58], [-10.01, 7.12, 10.85], [-8.01, 5.69, 11.93], [-8.01, 8.54, 11.94], [2.0, 4.27, 13.11], [0.0, 1.42, 14.27], [-9.99, 5.72, 15.47], [-10.01, 8.57, 15.32], [-8.01, 9.92, 16.58], [-10.05, 7.29, 17.6], [3.22, 5.28, 19.83], [-0.16, 2.2, 19.38], [1.98, 3.0, 20.65], [-0.0, 7.11, 7.39], [2.0, 5.74, 8.63], [-2.0, 2.79, 8.62], [-0.0, 4.27, 9.58], [-2.0, 1.42, 10.85], [-8.01, 11.38, 11.93], [0.0, 2.85, 11.94], [-2.0, 4.27, 13.11], [0.0, 7.12, 14.27], [1.96, 5.7, 15.44], [-2.01, 2.83, 15.34], [-0.01, 4.19, 16.53], [-2.1, 1.1, 17.9], [0.55, 5.26, 19.87], [-0.8, 7.59, 19.98], [-1.82, 4.36, 19.58], [-0.28, 0.31, 33.02], [1.09, 6.81, 32.64], [-0.2, 4.84, 30.96], [2.49, 5.69, 30.53], [0.61, 6.62, 28.67], [-0.72, 1.74, 28.31], [2.1, 5.53, 26.43], [-0.59, 6.31, 26.11], [-0.87, 1.55, 24.04], [0.74, 5.07, 24.11], [-0.85, 6.08, 21.99], [-2.41, 1.76, 20.71], [-6.28, 3.16, 33.02], [-4.92, 9.66, 32.64], [-6.21, 7.69, 30.96], [-3.52, 8.54, 30.53], [-5.4, 9.46, 28.67], [-6.73, 4.59, 28.31], [-3.91, 8.38, 26.43], [-6.55, 9.15, 26.06], [-7.23, 4.44, 24.16], [-5.11, 8.11, 23.67], [-7.37, 9.07, 21.93], [-8.19, 3.97, 21.45], [-0.94, 3.16, 33.02], [-3.59, 3.97, 32.64], [-0.87, 7.69, 30.96], [-2.18, 2.84, 30.53], [-4.06, 3.77, 28.67], [-1.39, 4.59, 28.31], [-2.58, 2.68, 26.43], [-5.26, 3.44, 26.0], [-1.85, 4.39, 24.24], [-3.57, 2.22, 23.77], [-5.72, 3.12, 22.27], [-3.37, 4.26, 21.74], [-6.95, 6.0, 33.02], [-9.6, 6.81, 32.64], [-6.88, 10.53, 30.96], [-8.19, 5.69, 30.53], [-10.07, 6.62, 28.67], [-7.39, 7.44, 28.31], [-8.59, 5.53, 26.43], [-11.22, 6.34, 26.06], [-7.72, 7.26, 24.2], [-9.8, 5.27, 23.78], [-11.5, 6.39, 21.67], [-8.62, 6.61, 21.48], [-1.61, 6.0, 33.02], [-4.26, 6.81, 32.64], [-5.55, 4.84, 30.96], [-2.85, 5.69, 30.53], [-4.73, 6.62, 28.67], [-2.05, 7.44, 28.31], [-3.24, 5.53, 26.43], [-5.91, 6.31, 26.05], [-2.42, 7.13, 24.16], [-4.47, 5.13, 23.96], [-6.12, 5.99, 22.05], [-3.43, 6.95, 21.33], [-7.62, 8.85, 33.02], [1.75, 3.97, 32.64], [0.46, 1.99, 30.96], [-8.86, 8.54, 30.53], [1.28, 3.77, 28.67], [-8.06, 10.28, 28.31], [-9.25, 8.38, 26.43], [0.08, 3.45, 26.11], [-8.39, 10.22, 24.27], [-10.22, 8.17, 23.55], [-0.48, 3.39, 21.96], [2.04, 5.25, 22.15]], "largest_force_eV_per_A": 0.07}, "notes_on_the_results": {"warnings": ["The joined cell has rearranged, moving an atom of Rh in RhTe by 2.4 Å and an atom of Ti in Ti by 1.3 Å, and another search could end elsewhere."]}, "run_times": ["structure search with the learned potential PET-MAD and D3 (136 atoms): 377 s on 16 vCPUs (AMD EPYC).", "r²SCAN+rVV10 relaxation of a slab in our DFT code, 3 runs (64 to 136 atoms): 58 to 1,130 s each on 16 vCPUs (AMD EPYC, Intel Xeon).", "r²SCAN+rVV10 single point of a slab in our DFT code (136 atoms): 596 s on 60 vCPUs (Intel Xeon).", "r²SCAN+rVV10 single point of a slab in our DFT code, 2 runs (64 to 72 atoms): 148 to 255 s each on 16 vCPUs (AMD EPYC, Intel Xeon)."]}